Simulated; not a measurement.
{"formula": "Ba2Ag3Zn2", "space_group": "Cmcm", "property": "electric field gradients and quadrupole couplings", "method": {"name": "r²SCAN", "program": "dft", "known_error": "In our tests on 74 crystals, 83 quadrupole couplings of various elements lay typically 10% from the measured ones, and within 25% four times in five, though small ones can be far off."}, "notes": ["The gradients are for atoms at rest. Vzz is the tensor's principal value of largest size. A coupling is the size of eQVzz/h, for the isotope's tabulated quadrupole moment Q (Stone, IAEA, INDC(NDS)-0833, 2021). A site's number counts its element's sites in the structure's order."], "caution": "Some of these results are doubtful; see the notes after them.", "structure": {"cell": {"a": 4.653, "b": 20.65, "c": 7.741}, "sites": [["Ba", "4c", 0, 0.0587, 0.25], ["Ba", "4c", 0, 0.8338, 0.25], ["Ag", "4c", 0, 0.2186, 0.25], ["Ag", "8f", 0, 0.4367, 0.069], ["Zn", "8f", 0, 0.3164, 0.5786]], "relaxed_in": "r²SCAN", "starting_structure": "a calculated one from the Alexandria database"}, "values": {"sites": {"Ba1": {"Vzz_1e21_V_per_m2": 3.57, "asymmetry": 0.95, "isotope": "137Ba", "quadrupole_coupling_size_MHz": 20.4, "highest_NQR_line_MHz": 11.6}, "Ba2": {"Vzz_1e21_V_per_m2": -3.84, "asymmetry": 0.14, "isotope": "137Ba", "quadrupole_coupling_size_MHz": 21.9, "highest_NQR_line_MHz": 11.0}, "Ag1": {"Vzz_1e21_V_per_m2": 11.1, "asymmetry": 0.15}, "Ag2": {"Vzz_1e21_V_per_m2": 10.9, "asymmetry": 0.77}, "Zn": {"Vzz_1e21_V_per_m2": -3.05, "asymmetry": 0.84, "Vzz_axis": "at 38° to its shortest bond (to Zn)", "isotope": "67Zn", "quadrupole_coupling_size_MHz": 8.98, "highest_NQR_line_MHz": 2.44}}}, "ground_state": {"method": "r²SCAN", "program": "dft", "energy_above_hull_meV_per_atom": 64, "magnetic_order": "none"}, "notes_on_the_results": {"notes": ["At Ba1, Ba2, Ag1 and Ag2, a coarser mesh of k-points may change the gradient by up to a quarter, or by 0.04 × 10²¹ V/m² where it is small.", "Where the asymmetry is near 1, Vzz's sign and axis say little."]}, "run_times": {"this_property": ["r²SCAN single point with electric field gradients, 2 runs (14 atoms): 12 s (288 k-points) and 16 s (480 k-points) on 16 vCPUs (AMD EPYC)."]}}